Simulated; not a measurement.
{"property": "core-level binding energies and their shifts (XPS)", "surface": "bare monoclinic HfO₂(-111)", "species": "What this step leaves on the surface.", "step": "Dissociative adsorption, on bare monoclinic HfO₂(-111): Zr(NMe₂)₄ dissociates at its bond to NMe₂", "equation": "Zr(NMe₂)₄ → Zr(NMe₂)₃* + NMe₂*", "notation": "A star marks what is bound to the surface. NMe₂ is dimethylamido.", "molecules": ["Zr(NMe₂)₄, tetrakis(dimethylamido)zirconium (TDMAZ)"], "structure_from": "r²SCAN+rVV10 in our DFT code relaxed it, after a search with a learned potential. In that functional the step's energy is -4.21 eV, where a negative one is downhill. That doesn't show that the step occurs, and the product may have lower forms.", "series": ["Core levels after a step on several surfaces: Zr(NMe₂)₄ dissociates at its bond to NMe₂, changing the surface", "Core levels after a step on bare monoclinic HfO₂(-111): M(NMe₂)₄ dissociates at its bond to NMe₂, changing the central atom M", "Core levels after a step on bare monoclinic HfO₂(-111): ZrL₄ dissociates at its bond to L, changing the ligand L", "Core levels after a step on bare monoclinic HfO₂(-111): a precursor of Zr dissociates at its bond to NMe₂, changing the rest of the precursor"], "slab": "The slab was cut from the bulk crystal, with 3 trilayers, of which the lowest is held. Its back is bare and relaxed. Here its cell has 72 O, 36 Hf, Zr, 8 C, 4 N and 24 H in all, on 1.31 nm², which makes 0.76 of the added species per nm².", "definition": "A binding energy is the energy that takes one electron out of that atom's core shell, with the other electrons relaxed and the nuclei held, as in the main line of an X-ray photoelectron spectrum (XPS). It counts from the clean face's vacuum level, with the substrate's own lines held where they are on the clean face, as spectra are aligned in practice. A measured spectrum counts from the sample's Fermi level, and so lies several eV lower, so it's the distances between the lines here, the substrate's included, that compare with one. A shift is this line less the other, so that a positive one is a higher binding energy. Its initial-state part is the change in the depth of the shell's Kohn–Sham level without a hole, and its final-state part is the rest, which is negative where the hole is better screened. Satellites, multiplets and vibrations are left out.", "method": "Plane-wave PAW DFT in VASP 6.6.1, in r²SCAN, HSE06 and PBEsol, all on that one structure, with a cutoff of 450 eV, real-space projectors, Gaussian smearing of 0.05 eV, the Γ point, and the Coulomb kernel cut off across the vacuum. The PAW files are O, Hf_sv_GW, Zr_sv, C, N_GW and H. Each energy is the difference of two self-consistent total energies, with and without the hole (ΔSCF). The hole is spherical and has no spin, and the rest of the core is frozen. The runs have no spin. The electron leaves the slab. Our own classical correction turns the thin slab, with a hole in every cell, into a thick solid with one hole. It treats the hole as a charge in a layered dielectric (after Komsa and Pasquarello, Phys. Rev. Lett. 110, 095505, 2013), whose permittivity is the slab's own answer to a field in r²SCAN. With a hole the bands' fillings are held, with few or no empty bands, so VASP's warnings of too few bands and of their order are expected. The energy is minimised until a step gains under 3 meV, or for at most 16 steps (twice, if those still gain over 30), in PBEsol from the ground state's orbitals, and then in each other functional from the last one's. That aims at the state which grows out of the ground state, though where the hole pulls an empty level down, electrons can drift into it. Charges are Bader's, from critic2, and count the hole's own. They're only a rough guide to a shift, since a hole makes its atom's basin swell, and the border between two atoms of one element moves easily. So a species' gain of Bader electrons overstates what the hole draws from the slab, most of all where its atom is bonded to the surface. A bond here is a distance within about 0.4 Å of the sum of two covalent radii.", "scale": "The calculation gives only differences, so each functional is made to match one measured line of each element, which no shift depends on: Zr 3d5/2 at 178.8 eV from the Fermi level in zirconium (as given by the X-Ray Data Booklet), with HSE06 made to match r²SCAN on ZrCl4 gas instead; N 1s at 405.52 eV in NH3 gas (as given by Jana and Herbert, 2023); C 1s at 290.84 eV in CH4 gas (as given by Wang and Chong, 2025); O 1s at 539.9 eV in H2O gas (as given by Ozaki et al., 2016); Hf 4f7/2 at 14.2 eV from the Fermi level in hafnium (as given by the X-Ray Data Booklet), with HSE06 made to match r²SCAN on HfCl4 gas instead. ", "known_errors": "Our lab check was on OH, water and small molecules on oxides, half of them on TiO₂. r²SCAN missed 14 measured shifts between two lines of one element in one sample by 0.30 eV on average, or 11% of their mean size (HSE06 by 0.31 eV and PBEsol by 0.29 eV), and by 1.1 at most, and had the right sign in 14 of the 14 of 0.2 eV or more. It missed 4 distances between lines of unlike elements by 0.34 eV on average, or 0.16% (HSE06 by 0.26 eV and PBEsol by 0.53 eV), and by 0.5 at most. That met our own marks. It had no case like this one, with such a species on this sort of substrate, so these values' errors may be larger. A transition metal's own line in a compound is less sure: r²SCAN missed 6 measured shifts of Ti, Cr, Fe and Co between gases by 0.45 eV on average, or 18% (HSE06 by 0.30 eV). The scale of Zr and Hf is set in a metallic crystal, and carries over to other materials less well. On such scales r²SCAN's binding energies of gases were off from measurements by -0.1 to +0.1 eV for Sn, -1.2 to -0.3 eV for Ti, -1.1 to -0.3 eV for Cr, +0.3 to +0.4 eV for Fe and +0.2 to +0.9 eV for Co (at most 0.3%), and no other element was tested. A distance between such a line and another element's has that error too, and shifts between like compounds should be surer. On the molecules by which we chose the PAW files, r²SCAN's shifts differed on average from those of all-electron PySCF, whose whole core relaxes, by 0.05 eV for Zr (2%; 4 molecules; 0.05 eV in the final-state part alone), 0.04 eV for N (1%; 8 molecules; 0.02 eV in the final-state part alone), 0.05 eV for C (1%; 10 molecules; 0.03 eV in the final-state part alone), 0.03 eV for O (2%; 8 molecules; 0.05 eV in the final-state part alone) and 0.04 eV for Hf (2%; 3 molecules; 0.25 eV in the final-state part alone). In tests on a few insulators and semiconductors, a line moved by 0.03 eV on average and 0.16 at most with the holes twice as far apart, at the same coverage (21 holes, in PBEsol); by 0.03 eV on average and 0.10 at most with a thicker slab (9 holes, in PBEsol); by 0.01 eV on average and 0.08 at most with a finer k-mesh (15 holes, in PBEsol); by 0.03 eV on average and 0.13 at most with a cutoff of 600 eV and exact projectors (9 holes, in r²SCAN). Between our thin slabs of one compound, the distance of the substrate's own lines from each other varies by up to about 0.4 eV (0.7 in SrTiO₃). No shift of a surface species from a free molecule was checked against measurements, and such a one also has the error of the face's vacuum level. The lines are for this coverage, and include the field of the species in the other cells. In three PBEsol tests outside metals, a quarter of the coverage moved a line by 0.14 to 0.37 eV, or 14 to 27% of the species' change to the vacuum level. A line also depends on its structure: bonds 0.02 Å shorter moved one molecule's Hf 4f by 0.22 eV.", "doubts_on_the_structure": ["Each line's atom is described by its bonds in the structure that was used."], "substrate": {"about": "Its own lines are of a hole on one atom near the clean slab's middle, which is only 4 Å under its outermost atoms, moved by their initial-state shifts to the mean of that element's atoms there.", "binding_energy_eV": {"Hf 4f7/2": {"r²SCAN": 21.57, "HSE06": 21.54, "PBEsol": 21.24}, "O 1s": {"r²SCAN": 535.48, "HSE06": 535.48, "PBEsol": 535.65}}, "standard_deviation_of_those_atoms'_levels_in_r²SCAN_eV": {"Hf": 0.1, "O": 0.33}, "electronic_permittivity_in_the_slab's_middle_in_r²SCAN": 4.6, "change_of_the_vacuum_level_from_the_clean_face's_in_r²SCAN_eV": -0.83}, "lines": [{"line": "Zr 3d5/2", "atom": "Zr1", "which_is": "Zr in C6H18N3Zr, bonded to 3 N, and to 3 O of the surface", "atoms_like_it_with_itself": 1, "bond_lengths_ang": {"N": [2.05, 2.21, 2.22], "surface O": [1.98, 2.31, 2.48]}, "height_over_the_clean_face's_outermost_heavy_atom_ang": 1.2, "binding_energy_eV": {"r²SCAN": 186.31, "HSE06": 186.33, "PBEsol": 186.0}, "shifts": [{"from": "free Zr(NMe2)4's Zr bonded to 4 N", "eV": {"r²SCAN": 1.09, "HSE06": 1.1, "PBEsol": 1.07}, "initial-state_part_in_r²SCAN_eV": 1.99, "final-state_part_in_r²SCAN_eV": -0.9}], "in_r²SCAN": {"bader_charge_without_and_with_the_hole_e": [2.46, 2.41], "species'_gain_of_bader_electrons_with_the_hole": 0.42, "correction_for_the_hole's_images_already_included_eV": 2.63}}, {"line": "N 1s", "atom": "N2", "which_is": "N in C2H6N, bonded to 2 C, and to Hf of the surface", "atoms_like_it_with_itself": 1, "bond_lengths_ang": {"C": [1.45, 1.45], "surface Hf": [2.08]}, "height_over_the_clean_face's_outermost_heavy_atom_ang": 1.3, "binding_energy_eV": {"r²SCAN": 402.09, "HSE06": 402.08, "PBEsol": 402.31}, "shifts": [{"from": "free Zr(NMe2)4's N bonded to 2 C and Zr", "eV": {"r²SCAN": -0.76, "HSE06": -0.8, "PBEsol": -0.71}, "initial-state_part_in_r²SCAN_eV": 0.24, "final-state_part_in_r²SCAN_eV": -1.0}], "in_r²SCAN": {"bader_charge_without_and_with_the_hole_e": [-1.27, -1.19], "species'_gain_of_bader_electrons_with_the_hole": 0.28, "correction_for_the_hole's_images_already_included_eV": 2.58}}, {"line": "C 1s", "atom": "C3", "which_is": "C in C6H18N3Zr, bonded to 3 H and N", "atoms_like_it_with_itself": 6, "bond_lengths_ang": {"H": [1.09, 1.1, 1.1], "N": [1.47]}, "height_over_the_clean_face's_outermost_heavy_atom_ang": 1.9, "binding_energy_eV": {"r²SCAN": 290.77, "HSE06": 290.81, "PBEsol": 290.73}, "shifts": [{"from": "free Zr(NMe2)4's C bonded to 3 H and N (the mean of 8 such atoms, at 290.89 eV in r²SCAN, which lie from 290.81 to 290.98)", "eV": {"r²SCAN": -0.12, "HSE06": -0.11, "PBEsol": -0.14}, "initial-state_part_in_r²SCAN_eV": 1.04, "final-state_part_in_r²SCAN_eV": -1.16}], "in_r²SCAN": {"bader_charge_without_and_with_the_hole_e": [0.29, -0.8], "species'_gain_of_bader_electrons_with_the_hole": 0.17, "range_of_the_like_atoms'_initial-state_shifts_from_this_one_eV": [-0.26, 0.14], "correction_for_the_hole's_images_already_included_eV": 2.67}}, {"line": "N 1s", "atom": "N4", "which_is": "N in C6H18N3Zr, bonded to 2 C and Zr, and to Hf of the surface", "atoms_like_it_with_itself": 2, "bond_lengths_ang": {"C": [1.46, 1.47], "Zr": [2.21], "surface Hf": [2.31]}, "height_over_the_clean_face's_outermost_heavy_atom_ang": 1.3, "binding_energy_eV": {"r²SCAN": 403.29, "HSE06": 403.38, "PBEsol": 403.46}, "shifts": [{"from": "free Zr(NMe2)4's N bonded to 2 C and Zr", "eV": {"r²SCAN": 0.45, "HSE06": 0.51, "PBEsol": 0.45}, "initial-state_part_in_r²SCAN_eV": 1.38, "final-state_part_in_r²SCAN_eV": -0.93}], "in_r²SCAN": {"bader_charge_without_and_with_the_hole_e": [-1.34, -1.23], "species'_gain_of_bader_electrons_with_the_hole": 0.24, "range_of_the_like_atoms'_initial-state_shifts_from_this_one_eV": [0.0, 0.28], "correction_for_the_hole's_images_already_included_eV": 2.61}}, {"line": "N 1s", "atom": "N5", "which_is": "N in C6H18N3Zr, bonded to 2 C and Zr", "atoms_like_it_with_itself": 1, "bond_lengths_ang": {"C": [1.45, 1.46], "Zr": [2.05]}, "height_over_the_clean_face's_outermost_heavy_atom_ang": 3.0, "binding_energy_eV": {"r²SCAN": 403.05, "HSE06": 403.07, "PBEsol": 403.23}, "shifts": [{"from": "free Zr(NMe2)4's N bonded to 2 C and Zr", "eV": {"r²SCAN": 0.21, "HSE06": 0.19, "PBEsol": 0.22}, "initial-state_part_in_r²SCAN_eV": 1.19, "final-state_part_in_r²SCAN_eV": -0.98}], "in_r²SCAN": {"bader_charge_without_and_with_the_hole_e": [-1.3, -1.21], "species'_gain_of_bader_electrons_with_the_hole": 0.24, "correction_for_the_hole's_images_already_included_eV": 2.79}}, {"line": "C 1s", "atom": "C6", "which_is": "C in C2H6N, bonded to 3 H and N", "atoms_like_it_with_itself": 2, "bond_lengths_ang": {"H": [1.09, 1.1, 1.1], "N": [1.45]}, "height_over_the_clean_face's_outermost_heavy_atom_ang": 2.1, "binding_energy_eV": {"r²SCAN": 289.89, "HSE06": 289.88, "PBEsol": 289.91}, "shifts": [{"from": "free Zr(NMe2)4's C bonded to 3 H and N (the mean of 8 such atoms, at 290.89 eV in r²SCAN, which lie from 290.81 to 290.98)", "eV": {"r²SCAN": -1.0, "HSE06": -1.04, "PBEsol": -0.95}, "initial-state_part_in_r²SCAN_eV": 0.07, "final-state_part_in_r²SCAN_eV": -1.07}], "in_r²SCAN": {"bader_charge_without_and_with_the_hole_e": [0.35, -0.74], "species'_gain_of_bader_electrons_with_the_hole": 0.2, "range_of_the_like_atoms'_initial-state_shifts_from_this_one_eV": [0.0, 0.32], "correction_for_the_hole's_images_already_included_eV": 2.67}}, {"line": "O 1s", "atom": "O7", "which_is": "surface O bonded to 3 Hf, and to Zr of the species", "atoms_like_it_with_itself": 2, "bond_lengths_ang": {"Hf": [2.24, 2.26, 2.36], "species Zr": [2.31]}, "height_over_the_clean_face's_outermost_heavy_atom_ang": -0.5, "binding_energy_eV": {"r²SCAN": 535.47, "HSE06": 535.48, "PBEsol": 535.63}, "shifts": [{"from": "the substrate's own line", "eV": {"r²SCAN": -0.02, "HSE06": 0.0, "PBEsol": -0.03}, "initial-state_part_in_r²SCAN_eV": 0.11, "final-state_part_in_r²SCAN_eV": -0.13}], "in_r²SCAN": {"bader_charge_without_and_with_the_hole_e": [-1.37, -0.84], "correction_for_the_hole's_images_already_included_eV": 2.46}}, {"line": "Hf 4f7/2", "atom": "Hf8", "which_is": "surface Hf bonded to 6 O, and to N of the species", "atoms_like_it_with_itself": 3, "bond_lengths_ang": {"O": [2.03, 2.09, 2.11, 2.16, 2.21, 2.36], "species N": [2.31]}, "height_over_the_clean_face's_outermost_heavy_atom_ang": -0.9, "binding_energy_eV": {"r²SCAN": 21.53, "HSE06": 21.52, "PBEsol": 21.2}, "shifts": [{"from": "the substrate's own line", "eV": {"r²SCAN": -0.03, "HSE06": -0.01, "PBEsol": -0.04}, "initial-state_part_in_r²SCAN_eV": 0.0, "final-state_part_in_r²SCAN_eV": -0.03}], "in_r²SCAN": {"bader_charge_without_and_with_the_hole_e": [2.61, 2.72], "range_of_the_like_atoms'_initial-state_shifts_from_this_one_eV": [-0.25, 0.03], "correction_for_the_hole's_images_already_included_eV": 2.43}}, {"line": "O 1s", "atom": "O9", "which_is": "surface O bonded to 2 Hf, and to Zr of the species", "atoms_like_it_with_itself": 1, "bond_lengths_ang": {"Hf": [2.08, 2.21], "species Zr": [1.98]}, "height_over_the_clean_face's_outermost_heavy_atom_ang": 0.0, "binding_energy_eV": {"r²SCAN": 535.32, "HSE06": 535.33, "PBEsol": 535.5}, "shifts": [{"from": "the substrate's own line", "eV": {"r²SCAN": -0.16, "HSE06": -0.16, "PBEsol": -0.15}, "initial-state_part_in_r²SCAN_eV": -0.19, "final-state_part_in_r²SCAN_eV": 0.03}], "in_r²SCAN": {"bader_charge_without_and_with_the_hole_e": [-1.26, -0.78], "correction_for_the_hole's_images_already_included_eV": 2.5}}], "agreement_of_the_functionals": {"shifts_whose_sign_they_agree_on": 7, "shifts_whose_sign_they_disagree_on": 0, "other_shifts_within_0.1_eV_of_zero_in_one_or_more": 2, "their_mean_span": "0.04 eV, or 10% of the shifts' mean size"}, "clean_face's_top_atoms'_binding_energies_in_r²SCAN_eV": ["O bonded to 2 Hf, 0.0 Å deep: 534.35", "Hf bonded to 6 O, 1.4 Å deep: 21.67", "O bonded to 3 Hf, 0.5 Å deep: 535.17", "Hf bonded to 7 O, 1.4 Å deep: 21.33", "O bonded to 4 Hf, 2.2 Å deep: 535.37", "O bonded to 3 Hf, 1.0 Å deep: 535.04", "O bonded to 3 Hf, 2.5 Å deep: 535.28"], "structure": {"about": "In Å, with z along the outward normal. The atoms with lines are numbered, and the rest of the species and the slab's nearest atoms follow.", "cell_ang": [[11.87, 0.0, 0.0], [-4.945, 11.033, 0.0], [0.0, 0.0, 24.0]], "atoms": ["Zr1 0.00 0.00 0.00", "N2 -6.52 1.79 0.11", "C3 -2.31 -1.86 0.77", "N4 -0.99 -1.97 0.12", "N5 0.96 -0.07 1.81", "C6 -6.21 2.93 0.95", "O7 -1.64 0.11 -1.62", "Hf8 -0.63 2.20 -2.05", "O9 1.11 1.18 -1.13", "C -6.27 0.58 0.86", "H -5.15 2.94 1.27", "H -6.39 3.86 0.43", "H -6.82 2.92 1.87", "H -6.76 -0.28 0.42", "H -6.64 0.67 1.89", "H -5.19 0.34 0.94", "C 0.46 -0.52 3.09", "C 2.30 0.50 1.94", "H 0.45 0.30 3.82", "H -0.55 -0.91 3.00", "H 1.09 -1.32 3.51", "H 2.69 0.83 0.97", "H 3.00 -0.24 2.34", "H 2.30 1.36 2.62", "C -0.28 2.93 1.00", "N -1.04 1.95 0.21", "C -2.45 2.03 0.61", "H 0.77 2.90 0.72", "H -0.36 2.72 2.07", "H -0.66 3.94 0.82", "H -3.06 1.30 0.07", "H -2.58 1.81 1.68", "H -2.86 3.03 0.42", "C -0.25 -3.07 0.72", "H -2.91 -1.08 0.30", "H -2.87 -2.79 0.66", "H -2.22 -1.64 1.84", "H 0.77 -3.12 0.33", "H -0.19 -2.96 1.81", "H -0.72 -4.04 0.52", "O 0.72 3.72 -2.08", "Hf 2.14 0.29 -2.71", "Hf -6.75 1.79 -1.95", "O 0.37 1.18 -3.58", "O -2.36 2.11 -3.26", "O -1.72 4.02 -1.66", "Hf -1.21 -2.01 -2.18", "Hf -3.63 0.55 -2.58", "O -7.39 3.93 -1.69", "O 3.89 0.11 -1.64", "O -2.42 -3.58 -1.63", "O 0.90 -1.31 -1.90", "O -4.64 4.86 -1.18", "O -3.17 -1.46 -3.02", "O 0.04 -3.68 -2.24", "O -5.49 0.00 -2.06", "Hf -6.80 -1.66 -2.05", "O 3.07 2.22 -3.01", "Hf -6.20 5.67 -2.10", "O -5.29 -2.54 -1.15", "O -4.71 2.34 -2.33", "Hf 1.96 -3.12 -2.59", "Hf -3.59 4.03 -2.62", "Hf -0.51 5.52 -2.35"]}, "run_times": ["the ground state of a slab in VASP, in PBEsol and then r²SCAN and then HSE06, with its answer to a field (145 atoms): 3,605 s on 16 vCPUs (AMD EPYC).", "a core hole of a slab in VASP, in PBEsol and then r²SCAN and then HSE06, 9 runs (145 atoms): 1,972 to 2,900 s each on 16 vCPUs (AMD EPYC, Intel Xeon)."]}